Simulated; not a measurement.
{"formula": "Zr5O2N", "space_group": "C2/c", "property": "electric field gradients and quadrupole couplings", "method": {"name": "r²SCAN", "program": "dft", "known_error": "In our tests on 74 crystals, 83 quadrupole couplings of various elements lay typically 10% from the measured ones, and within 25% four times in five, though small ones can be far off."}, "notes": ["The gradients are for atoms at rest. Vzz is the tensor's principal value of largest size. A coupling is the size of eQVzz/h, for the isotope's tabulated quadrupole moment Q (Stone, IAEA, INDC(NDS)-0833, 2021). A site's number counts its element's sites in the structure's order."], "caution": "Some of these results are doubtful; see the notes after them.", "values": {"sites": {"Zr1": {"Vzz_1e21_V_per_m2": 5.69, "asymmetry": 0.98, "isotope": "91Zr", "quadrupole_coupling_size_MHz": 24.2, "highest_NQR_line_MHz": 6.43}, "Zr2": {"Vzz_1e21_V_per_m2": -4.24, "asymmetry": 0.86, "isotope": "91Zr", "quadrupole_coupling_size_MHz": 18.0, "highest_NQR_line_MHz": 4.88}, "Zr3": {"Vzz_1e21_V_per_m2": -3.97, "asymmetry": 0.73, "isotope": "91Zr", "quadrupole_coupling_size_MHz": 16.9, "highest_NQR_line_MHz": 4.68}, "O": {"Vzz_1e21_V_per_m2": -1.8, "asymmetry": 0.55, "isotope": "17O", "quadrupole_coupling_size_MHz": 1.11, "highest_NQR_line_MHz": 0.317}, "N": {"Vzz_1e21_V_per_m2": -0.64, "asymmetry": 0.62, "Vzz_axis": "at 39° to its shortest bond (to Zr)", "isotope": "14N", "quadrupole_coupling_size_MHz": 0.318, "highest_NQR_line_MHz": 0.288}}}, "structure": {"cell": {"a": 10.95, "b": 5.625, "c": 8.357, "beta": 110.89}, "sites": [["Zr", "4e", 0, 0.1672, 0.25], ["Zr", "8f", 0.0981, 0.3249, 0.9452], ["Zr", "8f", 0.2026, 0.163, 0.6482], ["O", "8f", 0.1005, 0.4988, 0.19], ["N", "4a", 0, 0, 0]], "relaxed_in": "r²SCAN", "starting_structure": "a calculated one from the Alexandria database"}, "ground_state": {"method": "r²SCAN", "program": "dft", "energy_above_hull_meV_per_atom": 51, "magnetic_order": "none"}, "notes_on_the_results": {"notes": ["By Löwdin's projections, N's p orbital along the axis of Vzz holds 1.41 electrons, and the two across it 1.39 each on average. These counts move charge from anions to cations, so they compare only between sites with like neighbours, and to about 0.03 electron. In our tests an imbalance of under 0.2 electron followed the gradient poorly.", "At Zr1, Zr2, Zr3 and O, a coarser mesh of k-points may change the gradient by up to a quarter, or by 0.04 × 10²¹ V/m² where it is small.", "Where the asymmetry is near 1, Vzz's sign and axis say little."]}, "run_times": {"this_property": ["r²SCAN single point with electric field gradients, 2 runs (16 atoms): 15 s (400 k-points) and 20 s (810 k-points) on 16 vCPUs (AMD EPYC).", "r²SCAN single point (16 atoms, 400 k-points): 14 s on 16 vCPUs (AMD EPYC).", "Together these used 13 vCPU-minutes."]}}